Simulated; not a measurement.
{"formula": "PtSnS4", "space_group": "P2/m", "property": "Seebeck coefficient against doping and temperature", "of": {"carriers": "electrons"}, "method": {"name": "Boltzmann equation at a constant relaxation time, on r²SCAN's bands with spin–orbit coupling and without rVV10", "program": "The DFT code and BoltzTraP2 26.3.1", "known_error": "In our only tests with gaps over 1 eV in r²SCAN, on three oxides and TiCoSb, whose gaps reach 2.2 eV, it fell short of all 14 measured coefficients, typically by a third."}, "notes": ["BoltzTraP2 interpolated the bands from 619 k-points that symmetry leaves distinct, and misses further points near the edges by about 1 meV.", "Each mass is that of one parabolic band with as many electrons and the same conductivity or Seebeck coefficient. Those are of the electrons alone, and count the undoped crystal's own among them.", "The values without an axis are for grains of all orientations side by side. In so low a symmetry the axes are the conductivity's principal ones, which are found anew at each doping and temperature.", "While one sign of carrier conducts, the coefficient depends on how the relaxation time changes with energy, and not on its length. The second set of values has scattering in proportion to the density of states, which in doped crystals missed measurements by more, nearly always falling short, and sometimes had the wrong sign.", "Doping only moves the Fermi level in the static crystal's bands, which is crude at 10²¹ per cm³. Phonon drag and polarons are left out, and whether the crystal can be so doped or so heated isn't calculated.", "The remaining notes are on the crystal's structure and ground state.", "The gap in r²SCAN+rVV10 is typically 20 to 30% too narrow, by our tests."], "caution": "Some of these results are doubtful; see the notes after them.", "values": {"net_doping_per_cm3": [1e+18, 1e+19, 1e+20, 1e+21], "seebeck_coefficient_microvolt_per_K": {"300 K": [-558, -362, -182, -78], "600 K": [-680, -482, -291, -133], "900 K": [-724, -546, -351, -171]}, "seebeck_coefficient_with_scattering_by_density_of_states_microvolt_per_K": {"300 K": [-487, -291, -114, -17], "600 K": [-589, -391, -200, -56], "900 K": [-636, -459, -264, -100]}, "seebeck_coefficient_by_axis_microvolt_per_K": {"best conducting": {"300 K": [-555, -358, -179, -80], "600 K": [-677, -479, -288, -132], "900 K": [-730, -544, -348, -168]}, "second": {"300 K": [-560, -364, -183, -75], "600 K": [-683, -485, -294, -140], "900 K": [-736, -557, -362, -185]}, "third": {"300 K": [-560, -363, -184, -78], "600 K": [-680, -482, -290, -126], "900 K": [-704, -538, -342, -156]}}, "conductivity_over_relaxation_time_1e18_per_ohm_m_s": {"300 K": [0.044, 0.43, 4.1, 32], "600 K": [0.036, 0.35, 3.4, 29], "900 K": [0.03, 0.29, 2.9, 25]}, "conductivity_over_relaxation_time_by_axis_1e18_per_ohm_m_s": {"best conducting": {"300 K": [0.052, 0.52, 4.8, 37], "600 K": [0.041, 0.41, 4.0, 33], "900 K": [0.034, 0.33, 3.3, 29]}, "second": {"300 K": [0.042, 0.41, 4.0, 31], "600 K": [0.034, 0.34, 3.3, 28], "900 K": [0.03, 0.29, 2.9, 26]}, "third": {"300 K": [0.038, 0.37, 3.6, 29], "600 K": [0.031, 0.31, 3.0, 25], "900 K": [0.026, 0.25, 2.5, 21]}}, "undoped_seebeck_coefficient_microvolt_per_K": {"600 K": -228, "900 K": -160}, "undoped_seebeck_coefficient_with_scattering_by_density_of_states_microvolt_per_K": {"600 K": -221, "900 K": -94}, "undoped_seebeck_coefficient_by_axis_microvolt_per_K": {"best conducting": {"600 K": 242, "900 K": 90}, "second": {"600 K": -468, "900 K": -188}, "third": {"600 K": -786, "900 K": -533}}, "undoped_conductivity_over_relaxation_time_1e18_per_ohm_m_s": {"600 K": 5.5e-05, "900 K": 0.0062}, "undoped_conductivity_over_relaxation_time_by_axis_1e18_per_ohm_m_s": {"best conducting": {"600 K": 7.6e-05, "900 K": 0.0078}, "second": {"600 K": 4.5e-05, "900 K": 0.0059}, "third": {"600 K": 4.5e-05, "900 K": 0.0048}}, "undoped_carriers_of_each_sign_per_cm3": {"600 K": 930000000000000.0, "900 K": 1.2e+17}, "fermi_level_above_the_conduction_band_bottom_eV": {"300 K": [-0.1, -0.04, 0.03, 0.16], "600 K": [-0.27, -0.15, -0.03, 0.14], "900 K": [-0.47, -0.29, -0.11, 0.1]}, "conductivity_mass_in_electron_masses": {"300 K": [0.65, 0.65, 0.68, 0.88], "600 K": [0.79, 0.8, 0.82, 0.98], "900 K": [0.96, 0.96, 0.98, 1.1]}, "seebeck_mass_in_electron_masses": {"300 K": [1.6, 1.7, 1.8, 2.7], "600 K": [2.1, 2.1, 2.2, 2.6], "900 K": [2.3, 2.3, 2.4, 2.5]}, "highest_power_factor_over_relaxation_time_1e10_W_per_m_K2_s": {"300 K": 20, "600 K": 51, "900 K": 74}, "doping_at_that_power_factor_per_cm3": {"300 K": 1e+21, "600 K": 9e+20, "900 K": 1e+21}, "seebeck_coefficient_at_that_power_factor_microvolt_per_K": {"300 K": -79, "600 K": -137, "900 K": -171}, "with_a_coefficient_of_at_least_100_microvolt_per_K": {"highest_power_factor_over_relaxation_time_1e10_W_per_m_K2_s": {"300 K": 18}, "doping_at_that_power_factor_per_cm3": {"300 K": 5e+20}, "seebeck_coefficient_at_that_power_factor_microvolt_per_K": {"300 K": -100}}, "gap_of_these_bands_eV": 1.27}, "structure": {"cell": {"a": 6.223, "b": 3.61, "c": 5.586, "beta": 90.84}, "sites": [["Pt", "1a", 0, 0, 0], ["Sn", "1e", 0.5, 0.5, 0], ["S", "2m", 0.3162, 0, 0.2512], ["S", "2n", 0.1447, 0.5, 0.7693]], "relaxed_in": "r²SCAN+rVV10", "starting_structure": "a calculated one from the Open Quantum Materials Database"}, "ground_state": {"method": "r²SCAN+rVV10", "program": "dft", "energy_above_hull_meV_per_atom": 7, "magnetic_order": "none"}, "notes_on_the_results": {"notes": ["The undoped crystal's own electrons and holes change the coefficient by 10 μV/K or more up to 10¹⁸ per cm³ at 900 K, and the second set's often at heavier doping and lower temperature too. Those values hang on the gap, and on giving electrons and holes the same relaxation time. r²SCAN usually makes a gap too narrow. HSE06 gives these bands a gap of 1.82 eV.", "The bands have a gap of 1.27 eV, against a gap of 1.24 eV without spin–orbit coupling.", "Within 0.3 eV of their bottom, the conduction bands have minima at a point near k = (0.22, 0.26, −0.18) (4 valleys), at the zone-boundary point k = (0.5, 0, −0.5) (one valley, 0.12 eV higher) and at the zone-boundary point k = (0, 0.5, 0) (one valley, 0.13 eV higher). Here k is in the reciprocal axes of the conventional cell. Valleys with a barrier of under 15 meV between them count as one.", "The undoped values hang on the gap, and the coefficient above all on the assumption that electrons and holes have the same relaxation time. At 600 K they hold only for a perfect crystal, since a real one's defects can outnumber so few carriers. At 600 K the coefficient can be tens of μV/K off, since the sums count no state over 18 kT from the Fermi level. At 300 K the gap is too wide for the sums to give them.", "The highest power factor is sought among the dopings of 10¹⁷ to 10²¹ per cm³ that give the coefficient the carriers' own sign, and leave the Fermi level within 0.5 eV of the gap. At 900 K it is still rising at one of those limits. At 300 K its coefficient is under 100 μV/K in size, so the carriers' own conduction of heat would leave a poor thermoelectric.", "The remaining notes are on the crystal's structure and ground state.", "The crystal's relaxation moved far from the starting structure."]}, "run_times": {"this_property": ["r²SCAN single point, 2 runs (6 atoms): 6 s (72 k-points) and 11 s (288 k-points) on 4 vCPUs (AMD EPYC).", "r²SCAN single point with band energies, 2 runs (6 atoms, 72 k-points): 5 s (bands at 21 k-points) and 14 s (bands at 154 k-points) on 4 vCPUs (AMD EPYC).", "r²SCAN+SOC single point with band energies, 3 runs (6 atoms, 72 k-points): from 7 s (bands at 91 k-points) to 20 s (bands at 299 k-points) on 16 vCPUs, summing to 45 s.", "BoltzTraP2, band interpolation and Boltzmann transport (6 atoms, 8 bands, 619 irreducible k-points): 8 s on 4 vCPUs (AMD EPYC).", "BoltzTraP2, band interpolation and search for valleys (6 atoms, 8 bands, 619 irreducible k-points): 7 s on 4 vCPUs (AMD EPYC).", "Together these used 15 vCPU-minutes."]}}